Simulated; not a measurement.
{"formula": "Pb3ZrTi2O9", "space_group": "Cm", "property": "band gap under pressure", "method": {"name": "r²SCAN, from cells of slightly less and more volume with the shape and atoms relaxed, at 0 K", "program": "dft", "known_error": "In our tests of r²SCAN on nine mostly stiff crystals without moments, the gap's dE/d ln V was on average 1.0 eV from the measured one and its dE/dP 7 meV per GPa, though a soft crystal's error per GPa can be many times that."}, "notes": ["The slopes leave out spin–orbit coupling, which can change them.", "The remaining notes are on the crystal's structure and ground state.", "The gap in r²SCAN is typically 20 to 30% too narrow, by our tests."], "caution": "Some of these results are doubtful; see the notes after them.", "structure": {"cell": {"a": 10.277, "b": 5.603, "c": 7.035, "beta": 85.87}, "sites": [["Pb", "2a", 0, 0, 0], ["Pb", "2a", 0.3346, 0, 0.3257], ["Pb", "2a", 0.6577, 0, 0.6918], ["Zr", "2a", 0.976, 0, 0.4957], ["Ti", "2a", 0.3055, 0, 0.8242], ["Ti", "2a", 0.6511, 0, 0.1651], ["O", "2a", 0.1192, 0, 0.6615], ["O", "2a", 0.4409, 0, -0.0332], ["O", "2a", 0.7878, 0, 0.3039], ["O", "4b", 0.0345, 0.2623, 0.297], ["O", "4b", 0.1962, 0.2527, -0.0254], ["O", "4b", 0.358, 0.2449, 0.6414]], "relaxed_in": "r²SCAN", "starting_structure": "a calculated one from the Materials Project"}, "values": {"gap_slope_with_pressure_meV_per_GPa": null, "gap_slope_with_log_volume_eV": null, "least_direct_gap_slope_with_log_volume_eV": null, "hydrostatic_bulk_modulus_GPa": null}, "ground_state": {"method": "r²SCAN", "program": "dft", "energy_above_hull_meV_per_atom": 20, "band_gap_eV": 2.48, "band_gap_with_spin_orbit_eV": 2.45, "magnetic_order": "none"}, "notes_on_the_results": {"notes": ["Under pressure the cell's shape doesn't follow smoothly, so the numbers that follow may be far off, and don't count as results. With 2% less and more volume (steps of 0.02 in ln V), and the shape and atoms relaxed, the pressure changes by +11.03 and −6.85 GPa, which is a bulk modulus of 447 GPa. Each 1% of volume changes a by 0.38%, b by 0.70% and c by −0.27%, and the angles too. The r²SCAN gap changes by −86 meV when squeezed and by +287 meV when stretched. Those make no single slope. The squeezed side alone gives a dE/d ln V of 4.30 eV and the stretched side 14.36, and neither counts as a result. The least direct gap changes by +99 meV when squeezed and by +24 meV when stretched. Those make no single slope. The squeezed side alone gives a dE/d ln V of −4.94 eV and the stretched side 1.22, and neither counts as a result."]}, "run_times": {"this_property": ["r²SCAN relaxation in a fixed cell, 9 runs (15 atoms, 240 k-points): from 36 s (5 steps) to 88 s (8 steps) on 16 vCPUs (AMD EPYC), summing to 8.7 min.", "r²SCAN single point with band energies, 2 runs (15 atoms, 48 k-points): 23 s (bands at 45 k-points) and 25 s (bands at 59 k-points) on 4 vCPUs (AMD EPYC).", "r²SCAN single point with band energies (15 atoms, 48 k-points, bands at 59 k-points): 15 s on 16 vCPUs (AMD EPYC).", "Together these used 2.4 vCPU-hours."]}}